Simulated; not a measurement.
{"formula": "BaHo4Si5O17", "space_group": "P2_1/m", "property": "Bader charges", "method": {"name": "r²SCAN, with Bader's analysis of the density", "program": "our DFT code", "known_error": "In our tests on ten compounds of lanthanides with 4f in the core, our DFT code's charge on the lanthanide was 0.03 to 0.08 e higher than VASP's, and no other element's differed by more."}, "notes": ["Sites are numbered by element in the order of the structure's list, and are given only where an element's atoms differ by 0.05 e or more.", "A Bader charge is not an oxidation state: in a salt it's usually smaller, and in an alloy it also counts how the atoms share the space.", "Our own script averages the atoms' charges, and gives any maximum of the density on a bond between two like atoms of a non-metal or metalloid to those atoms.", "The remaining notes are on the crystal's structure and ground state.", "Ho is calculated as trivalent, with its 4f electrons held in the core, so their moment and levels are left out. Its PAW file is pslibrary's, regenerated with an added f projector that was set by agreement with VASP.", "The gap in r²SCAN is usually too narrow, but the 4f levels that are left out, above all Pr's and Tb's, can really lie inside a wide gap, and make the real one narrower still."], "structure": {"cell": {"a": 5.508, "b": 19.752, "c": 6.855, "beta": 106.71}, "sites": [["Ba", "2e", 0.2413, 0.25, 0.3108], ["Ho", "4f", 0.302, 0.0386, 0.6183], ["Ho", "4f", 0.3539, 0.6587, 0.0205], ["Si", "2e", 0.064, 0.25, 0.7797], ["Si", "4f", 0.1969, 0.0611, 0.0953], ["Si", "4f", 0.2291, 0.6353, 0.4942], ["O", "2a", 0, 0, 0], ["O", "2e", 0.3573, 0.25, 0.9186], ["O", "2e", 0.8636, 0.25, 0.9123], ["O", "4f", 0.0188, 0.1835, 0.6292], ["O", "4f", 0.0415, 0.1287, 0.113], ["O", "4f", 0.1024, 0.563, 0.5198], ["O", "4f", 0.3637, 0.6732, 0.7053], ["O", "4f", 0.3707, 0.0734, 0.9402], ["O", "4f", 0.3752, 0.0347, 0.3142], ["O", "4f", 0.4206, 0.629, 0.3521]], "relaxed_in": "r²SCAN", "starting_structure": "a calculated one from the Materials Project"}, "values": {"mean_charges_e": {"Ba": 1.67, "Ho": 2.27, "Si": 3.32, "O": -1.61}, "charges_of_unlike_sites_e": {"O1": -1.72, "O2": -1.6, "O3": -1.6, "O4": -1.7, "O5": -1.59, "O6": -1.58, "O7": -1.59, "O8": -1.58, "O9": -1.58, "O10": -1.59}, "mean_basin_volumes_Å3": {"Ba": 25.0, "Ho": 13.4, "Si": 2.8, "O": 15.6}}, "ground_state": {"method": "r²SCAN", "program": "our DFT code", "energy_above_hull_meV_per_atom": 0, "magnetic_order_without_4f_moments": "none"}, "run_times": {"this_property": ["Our DFT code, r²SCAN single point with Bader charges (54 atoms, 60 k-points): 73 s on 16 vCPUs (AMD EPYC)."]}}